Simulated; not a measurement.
{"formula": "Cu3SbS4", "space_group": "I-42m", "property": "a calculation that gave no result", "of": {"calculation": "a core-hole calculation", "settings": {"element": "Sb", "functional": "hse06"}}, "method": {"name": "a core-hole calculation in HSE06, for the crystal as relaxed in r²SCAN", "program": "dft"}, "notes": ["The remaining notes are on the crystal's structure and ground state.", "r²SCAN puts Cu's and Ag's filled d levels too high, so such a compound's gap is typically 0.6 to 1.1 eV too narrow, and can close."], "structure": {"cell": {"a": 5.371, "c": 10.741}, "sites": [["Cu", "2a", 0, 0, 0], ["Cu", "4d", 0, 0.5, 0.25], ["Sb", "2b", 0, 0, 0.5], ["S", "8i", 0.238, 0.238, 0.1317]], "relaxed_in": "r²SCAN", "starting_structure": "a measured one from the Crystallography Open Database"}, "ground_state": {"method": "r²SCAN", "program": "dft", "energy_above_hull_meV_per_atom": 15, "magnetic_order": "none"}, "notes_on_the_results": {"notes": ["The DFT code gave no binding energy for this hole."]}, "run_times": {"this_calculation": ["HSE06 single point (8 atoms, 128 k-points): 41 s on 16 vCPUs (AMD EPYC).", "HSE06 ΔSCF core-level binding energy from a ground state and a spin-polarised core-hole run (64 atoms, 16 k-points): 51 min on 32 vCPUs (Intel Xeon).", "Together these used 27 vCPU-hours."]}}